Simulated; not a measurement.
{"formula": "ScPoI", "space_group": "Pmmn", "property": "refractive index and optical absorption", "method": {"name": "r²SCAN+rVV10 by independent particles, moved to HSE06's gap, without excitons, local fields, phonons or spin–orbit coupling", "program": "dft", "known_error": "In our test on PbTe, whose gap spin–orbit coupling nearly closes, this method falsely made it a solar cell of 28% efficiency."}, "notes": ["Local fields would lower the index and the absorption most for light polarised perpendicular to its layers. In our tests on four layered semiconductors, that index less the one within the layers was 0.2 to 0.6 too high, so a large birefringence may be half the real one, and a small one many times too small or of the wrong sign. If p, d or f levels of Po and I form a band edge, spin–orbit coupling mixes them, which can brighten a weak or forbidden transition, though not one that parity forbids, and can shrink the spread between polarisations.", "The onsets share the error of HSE06's gap. We have no test against measurement on compounds of Po or At, and in our tests on 56 of Tl, Pb or Bi, HSE06 without spin–orbit coupling missed the measured gap by 0.5 eV on average, and was usually too wide.", "The remaining notes are on the crystal's structure and ground state.", "Nearly all the compounds of Po from which the hull is built are copies of like elements' compounds, so a missing competing phase is likelier than usual.", "The ground state's two gaps alone don't show whether spin–orbit coupling has inverted the bands.", "Without spin–orbit coupling, the gap in r²SCAN+rVV10 of a compound of Pb, Bi or Po can be far wider than the real one, as it is in PbTe and Bi₂Te₃.", "With spin–orbit coupling a gap in r²SCAN+rVV10 is usually too narrow, unless the bands are inverted, so it needn't be nearer the real one than the gap without."], "caution": "Some of these results are doubtful; see the notes after them.", "values": {"refractive_index_at_long_wavelengths": 2.9, "electronic_permittivity": 8.4, "refractive_index_at_589_nm": 3.6, "refractive_index_at_589_nm_by_polarisation": {"along a": 3.52, "along b": 4.14, "along c": 3.08}, "birefringence_at_long_wavelengths": 0.475, "birefringence_at_589_nm": 1.056, "abbe_number": null, "onset_of_direct_absorption_at_1_per_μm_eV": 1.56, "onset_above_band_gap_eV": 0.55, "onset_of_direct_absorption_at_10_per_μm_eV": 2.21, "direct_absorption_at_589_nm_per_μm": 7.7, "efficiency_of_an_ideal_solar_cell_0.5_μm_thick_by_direct_absorption_percent": 17.7}, "structure": {"origin_choice": 2, "cell": {"a": 4.12, "b": 5.991, "c": 8.464}, "sites": [["Sc", "2a", 0.25, 0.25, 0.1279], ["Po", "2b", 0.25, 0.75, 0.1288], ["I", "2b", 0.25, 0.75, 0.6315]], "relaxed_in": "r²SCAN+rVV10", "starting_structure": "a guess, made by putting other elements into another crystal's structure, with its cell estimated from like compounds, by learned potentials and a fit to DFT's volumes"}, "ground_state": {"method": "r²SCAN+rVV10", "program": "dft", "energy_above_hull_meV_per_atom": 11, "magnetic_order": "none"}, "notes_on_the_results": {"notes": ["Spin–orbit coupling takes much of HSE06's gap, so this spectrum, which lacks it, may be far from the real one.", "Every transition is moved up by 0.41 eV, which makes the least direct gap 1.06 eV, as in HSE06. The band gap in HSE06 is 1.01 eV, and without phonons nothing is absorbed between the two.", "The transition across r²SCAN+rVV10's least direct gap, at Γ, is forbidden or nearly so: its Kane energy 2|p|²/m is under 0.01 eV. The first transition at that point whose mean Kane energy is 1 eV or more lies 0.54 eV higher.", "Direct absorption that is under 1 per μm, but can still matter in a thick piece, begins at the least direct gap of 1.06 eV.", "Some polarisation reaches 1 per μm at 1.54 eV, and at 2.19 eV all of them do, a spread of 0.64 eV. By axis, it is first reached at 1.59 eV along a, 1.54 eV along b and 2.19 eV along c.", "Up to 8 eV, the mean ε₂, smoothed by 0.1 eV, has peaks of 11 at 2.6 eV, 7.9 at 4.0 eV, 7.4 at 4.8 eV and 5.5 at 7.1 eV.", "Light of 589 nm lies above the direct gap, so the index there is the real part of a complex one, which we haven't tested and which can change fast with the wavelength. The mean index rises by 0.1150 from 656 to 486 nm, for an Abbe number of 22.6, which doesn't count, since the crystal absorbs at or near those wavelengths.", "Sunlight (AM1.5G) offers 47.8 mA/cm² above the band gap of 1.01 eV, of which a film 500 nm thick on a mirror, with no reflection at its front, absorbs 27.3. With only the radiative loss of a perfect absorber with that gap, a film's efficiency would be 17.7%.", "Spin–orbit coupling, which is left out, narrows the least direct gap by 0.52 eV, and may move the onsets by as much. The absorption at 589 nm could then be much stronger. A solar cell's efficiency could be far from this one.", "Spin–orbit coupling may invert these bands, which would make this spectrum's edge false."]}, "run_times": {"this_property": ["HSE06 single point with band energies (6 atoms, 108 k-points, bands at 4 k-points): 26 s on 16 vCPUs (Intel Xeon).", "r²SCAN+rVV10 single point with independent-particle optics, 2 runs (6 atoms, 144 k-points): 15 s (1 k-point for the optics, 21 empty bands) and 2.6 min (47 empty bands, k·p interpolation between the k-points) on 4 vCPUs (AMD EPYC).", "Together these used 18 vCPU-minutes."]}}